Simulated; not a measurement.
{"material": "amorphous Ca₆₈Ti₂₀Mg₁₂", "nominal_atomic_percent": {"Ca": 68.0, "Mg": 12.0, "Ti": 20.0}, "how_its_cells_were_made": "The learned potential PET-MAD-S 1.6 cooled 6 melts of about 100 atoms (starting temperature 1400 to 1800 K) at 16 to 19 K/ps, with its pressure corrected to DFT's, to 45% of their starting temperature, and then to 300 K in a few ps. VASP, in r²SCAN at one k-point, without spin, then relaxed each glass's atoms and volume at 0 K. So fast a quench leaves more disorder than a real glass has, and the composition may really crystallise or unmix.", "caution": "Some of these results are doubtful; see the notes after them.", "cell": "Number 4 of 6. One cell's values scatter about the glass's.", "atoms_in_the_cell": {"Ca": 68, "Mg": 12, "Ti": 20}, "structure": {"method": "A learned potential's quench, relaxed in r²SCAN by VASP.", "cubic_cell_side_angstrom": 15.321, "positions_angstrom": {"Ca": [[10.16, 6.32, 14.12], [13.91, 5.12, 3.42], [8.07, 12.04, 7.26], [5.29, 5.56, 2.99], [6.53, 4.35, 6.59], [11.34, 0.95, 14.94], [3.88, 1.16, 11.96], [15.11, 3.85, 7.24], [14.99, 12.63, 3.51], [11.02, 2.53, 11.65], [4.53, 10.63, 8.85], [5.08, 7.8, 6.52], [3.84, 8.15, 0.27], [14.81, 7.49, 12.42], [9.22, 13.01, 15.05], [8.9, 9.16, 0.49], [5.74, 11.45, 0.18], [1.09, 1.91, 14.68], [1.84, 7.21, 9.1], [13.22, 4.28, 14.71], [5.28, 14.59, 8.57], [2.52, 13.2, 14.07], [5.64, 15.19, 0.05], [11.63, 13.76, 12.16], [13.76, 1.32, 2.2], [11.9, 11.7, 8.81], [15.04, 12.89, 7.77], [9.12, 14.51, 9.62], [2.92, 13.44, 5.95], [3.75, 1.8, 6.01], [2.47, 14.89, 2.24], [14.15, 13.51, 15.15], [1.91, 3.11, 2.94], [0.53, 10.09, 15.25], [9.28, 0.47, 2.65], [5.95, 12.77, 11.87], [1.79, 9.95, 6.35], [0.32, 8.4, 3.25], [14.98, 15.31, 11.91], [6.45, 9.04, 3.14], [11.68, 2.48, 5.4], [12.28, 10.31, 2.28], [8.23, 3.29, 0.39], [11.65, 13.73, 5.58], [6.51, 8.73, 12.7], [5.63, 6.65, 9.86], [3.11, 5.64, 12.5], [7.97, 0.71, 12.77], [7.19, 4.68, 12.4], [2.42, 5.65, 5.49], [5.92, 13.63, 3.67], [9.27, 10.87, 11.46], [4.5, 3.58, 15.17], [7.92, 0.71, 6.12], [2.85, 9.64, 12.1], [3.12, 11.08, 2.83], [1.52, 0.8, 8.81], [15.31, 0.61, 5.41], [6.84, 2.45, 9.57], [2.33, 12.99, 10.33], [12.89, 0.59, 8.74], [12.01, 9.92, 13.85], [14.63, 11.44, 11.72], [1.15, 5.75, 0.43], [5.73, 1.99, 3.08], [3.38, 3.88, 9.06], [9.03, 11.78, 3.49], [15.04, 3.79, 11.06]], "Mg": [[9.9, 2.16, 8.42], [11.01, 3.82, 2.01], [11.96, 5.72, 11.43], [11.8, 13.72, 2.12], [13.73, 10.51, 5.71], [14.97, 7.34, 6.39], [12.13, 8.8, 10.57], [14.85, 9.55, 8.99], [13.6, 7.57, 0.48], [6.71, 6.43, 15.27], [8.51, 3.65, 4.03], [5.35, 10.98, 5.65]], "Ti": [[8.0, 6.71, 4.88], [13.75, 6.4, 9.03], [11.31, 6.89, 2.04], [9.41, 4.84, 9.82], [9.72, 9.29, 8.39], [10.48, 5.73, 4.29], [12.53, 8.49, 7.42], [9.79, 8.34, 3.67], [9.97, 4.74, 7.04], [10.27, 7.45, 6.26], [12.1, 4.17, 8.83], [12.46, 5.81, 6.66], [11.03, 6.57, 8.87], [7.95, 9.01, 6.4], [8.69, 6.23, 2.29], [10.7, 10.02, 5.88], [8.28, 6.92, 8.19], [12.32, 8.08, 4.58], [7.34, 9.25, 9.23], [9.04, 7.59, 10.65]]}}, "density": {"method": "The volume that VASP's r²SCAN gave after the learned potential's quench.", "known_error": "Against 31 measured amorphous metals it was 3% high on average, and its root-mean-square error in a change was 9%.", "g_per_cm3": 1.84}, "resistivity": {"method": "Calculated by the Kubo–Greenwood formula, in r²SCAN without spin, by our plane-wave PAW DFT code, at 500 eV on a shifted 3×3×3 mesh. The formula's delta function is broadened to a half-width of 0.1 eV at 1/e of its height. The conductivity is averaged over the axes. The structure is VASP's relaxed one, with no thermal motion, so the temperature enters only by the Fermi function. Spin–orbit coupling, localisation beyond the cell, and a real sample's impurities, voids and surfaces are left out.", "known_error": "It narrowly missed our bar on 93 measured amorphous metals with under 40% of Mn, Fe and Co. It was about 10% low on average, and the root-mean-square error of the logarithm was 26% (32% among films), against 53% for one constant. By a split made afterwards, the 71 that are based on transition metals give 21% against 28%, with 83% of clearly different pairs in the right order, where our bar is 85%. All ten that measure over 300 µΩ cm came out at 0.4 to 0.7 of that. Only one of the 93 held nitrogen, and none was a boride or phosphide of an early transition metal.", "cautions": ["Some of these results are doubtful; see the notes after them."], "at_300_k_microohm_cm": 102.0, "at_other_broadenings_microohm_cm": {"0.05 eV": 106.0, "0.2 eV": 111.0, "0.4 eV": 145.0}, "notes_on_the_results": {"cautions": ["In this cell, the program found no broadening at which the conductivity is level at 300 K.", "Among the checked alloys that were calculated at 100 to 200 µΩ cm, one constant did as well as this method (22%), so a small difference from another such alloy may not be real."]}}, "density_of_states": {"method": "Our sums over the same levels, in r²SCAN without spin, by our plane-wave PAW DFT code, each broadened by exp(−x²/s²) with s = 0.15 eV, and counting both spins.", "known_error": "It wasn't checked against measurements. A measured Sommerfeld coefficient is larger than the bare one, by the electrons' coupling to vibrations and spins.", "at_the_fermi_level_per_ev_and_atom": 1.2}, "notes_on_the_results": {"caution": ["Some or all of this alloy's cells have partly unmixed, into domains about as wide as a cell. So the values can depend on the cell's size, and needn't be a uniform glass's."]}, "run_times": ["r²SCAN ground state and Kubo–Greenwood sums in our DFT code (100 atoms): 673 s on 16 vCPUs (AMD EPYC)."]}